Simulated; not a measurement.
{"formula": "SrAu2SnSe4", "space_group": "I222", "property": "point defect", "of": {"defect": "La on Sr's site"}, "method": {"name": "r²SCAN+rVV10 supercell at one k-point, searched from several starting structures in PBEsol, corrected for its size, and set against HSE06's band edges", "program": "VASP 6.6.1, with our DFT code for the band edges and the permittivity, and pydefect 0.10.1 for the correction"}, "notes": ["Charges from +1 to −1 were calculated, in a supercell of 48 atoms whose images lie 11.4 Å apart. There, at one mean-value k-point, away from Γ, VASP relaxed ten defect structures with PBEsol, and then, with r²SCAN+rVV10, the best at each charge that the defect held. A relaxation stops, often at its first step in the second functional, once it is predicted to gain under 4 meV more in the first or 8 meV in the second, and that gain is counted. One that runs out of steps may have up to 50 meV left. The size correction (after Kumagai and Oba) uses a static permittivity of 9 to 20 by axis.", "Only the nearest neighbours are listed, so longer bonds may be left out."], "caution": "Some of these results are doubtful; see the notes after them.", "structure": {"cell": {"a": 6.806, "b": 7.849, "c": 8.288}, "sites": [["Sr", "2a", 0, 0, 0], ["Au", "4h", 0.5, 0.3105, 0], ["Sn", "2d", 0, 0.5, 0], ["Se", "8k", 0.2136, 0.3077, 0.1776]], "relaxed_in": "r²SCAN+rVV10", "starting_structure": "a calculated one, made by putting other elements into a structure from the Materials Project or the Crystallography Open Database and relaxing it with the learned potential PET-OMat"}, "values": {"stable_charges": null, "transition_levels": null, "formation_energy_with_fermi_level_at_valence_band_top_eV": null, "formation_energy_with_fermi_level_in_mid_gap_eV": null}, "ground_state": {"method": "r²SCAN+rVV10", "program": "our DFT code", "energy_above_hull_meV_per_atom": 54, "magnetic_order": "none"}, "notes_on_the_results": {"notes": ["The band edges are HSE06's, by our DFT code, 1.3 eV apart. Aligned by the mean electrostatic potential, HSE06's valence-band top lies 0.20 eV below r²SCAN+rVV10's, and its conduction-band bottom 0.21 eV above r²SCAN+rVV10's, whose gap is 0.90 eV with the supercell's settings. These values leave out spin–orbit coupling, which narrows the ground state's gap by 0.03 eV. Unless it is said below, a deep level stays put while those edges move, so its depth changes by that edge's shift.", "The defect's levels aren't settled, since at a charge of 0 and −1 the whole cell rearranged. Started from the same rearrangement, the perfect supercell gains nothing that matters in PBEsol, so the rearrangement is the defect's own, and reaches too far for this cell.", "The study goes on without counting those runs of the defect, so none of the numbers below is settled. That leaves no calculated state at a charge of −1, though one there may be stable. It may lie far lower, so any formation energy below may be far too high, and any charge beyond those that were calculated is a guess. As the Fermi level rises through the gap, the defect's charge goes from +1 to 0. (+1/0) lies 0.94 eV above the valence-band top and 0.37 eV below the conduction-band bottom. A missing state could only deepen the donor level.", "At a charge of +1, it has 8 Se at 3.08 to 3.58 Å, where Sr had 8 Se at 3.18 to 3.64 Å. At a charge of 0, with one unpaired electron and 80% of the atoms' spin on one Sn and four Se, it has 8 Se at 3.00 to 3.68 Å, where Sr had 8 Se at 3.18 to 3.64 Å, and lies 0.3 Å off the site.", "Formation energy, not settled: 1.18 eV with the Fermi level in mid-gap (0.52 eV at the valence-band top and 1.47 eV at the conduction-band bottom), under the conditions of growth that favour the defect most, with chemical potentials, counted from the elements at 0 K, of −5.79 eV for La and −4.65 eV for Sr, in equilibrium with elemental Au, solid AuSe from the Materials Project, solid SnSe₂ from the Materials Project, solid Sr₂SnSe₅ from the Materials Project and solid La₃AuSnSe₇ (structure by analogy). These energies put the crystal 54 meV per atom above its competing phases of other formulas, so it is taken as level with them, which narrows the chemical potentials' range or fixes them.", "At a charge of 0 the defect can capture a hole from the valence-band top, which frees 0.94 eV. Its luminescence isn't settled, since its levels aren't, so these numbers are only for information. The atoms then move, by 6.8 amu^½ Å in mass-weighted distance, and give 0.48 eV to phonons, so the emission peaks at 0.46 eV. Of that relaxation, 0.07 eV is the correction for the cell's size, mostly for the ions' polarisation beyond it. The motion and its forces are only those within the cell. By the forces that set off that motion, the phonons' mean energy is 17 meV, and so the Huang–Rhys factor is 28. That makes the band 0.21 eV wide at half its height in the cold, and 0.38 eV at 300 K. The two states' parabolas cross 0.11 eV up, which is the classical barrier to capture without light. Any error in HSE06's gap passes into these energies.", "At a charge of +1, 0 and −1 at least one starting structure didn't settle, or rearranged the whole cell, and is left out. Where La has a partly filled d or f shell, its levels are less sure, since r²SCAN misplaces such a shell. Not every starting structure settled in the search for a distortion that traps an electron at a charge of +1, so a lower state at a charge of 0 may have been missed.", "These further numbers aren't settled. States at a charge of 0 and −1 aren't counted, since the whole cell rearranged. If they are counted, then by r²SCAN+rVV10's own states, at +1, 0 and −1, (+1/−1) lies 0.61 eV above the valence-band top, and the uncounted state at a charge of 0 misses being stable by 0.23 eV. The formation energy in mid-gap is then 1.09 eV, under the conditions of growth that favour the defect most.", "The remaining notes are on the crystal's structure and ground state.", "At its size, the gap in r²SCAN+rVV10 is typically 20 to 40% too narrow, by our tests, and can be under half the real one."], "on_the_method": {"known_error": "Twenty donors' levels were 0.15 eV from measured ones on average, but the seven deeper than 0.1 eV were 0.4 off and the worst 1.4; formation energies were 0.5 eV off for Schottky and Frenkel pairs, nearly all in halides, and a like calculation of neutral oxygen vacancies was 0.8 eV off."}}, "run_times": {"this_property": ["Our DFT code, r²SCAN single point, 2 runs (8 atoms): 11 s (45 k-points) and 18 s (192 k-points) on 4 vCPUs (AMD EPYC).", "Our DFT code, r²SCAN single point with band energies, 2 runs (8 atoms, 108 k-points): 18 s (bands at 8 k-points) and 38 s (bands at 95 k-points) on 4 vCPUs (AMD EPYC).", "Our DFT code, HSE06 single point with band energies (8 atoms, 4×4×4 k-mesh, bands at 1 k-point): 74 s on 16 vCPUs (Intel Xeon).", "Our DFT code, r²SCAN single point with band energies (8 atoms, 108 k-points, bands at 4 k-points): 7 s on 4 vCPUs (AMD EPYC).", "Our DFT code, r²SCAN DFPT Γ-point phonons, permittivity and Born charges with their ground state (8 atoms, 108 k-points, further k-points of its own for the field's response): 93 s on 16 vCPUs (Intel Xeon).", "Our DFT code, r²SCAN DFPT Γ-point phonons with their ground state (8 atoms, 384 k-points): 3.1 min on 16 vCPUs (Intel Xeon).", "pydefect, finite-size charge corrections, 14 runs: 1 to 2 s each on 4 vCPUs (AMD EPYC), summing to 27 s.", "Its runs, timed or not, include those on the perfect crystal, and any on an element, but not those behind its hull of competing phases."]}}